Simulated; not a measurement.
{"formula": "Sc5CSe2", "space_group": "Pbam", "property": "electric field gradients and quadrupole couplings", "method": {"name": "r²SCAN", "program": "dft", "known_error": "In our tests on 74 crystals, none a known magnet or with a U, 83 quadrupole couplings lay typically 10% from the measured ones, but small ones can be far off, and in four salts with nearly degenerate d orbitals Fe's Mössbauer splittings were mostly 1.6 to 3 times too large."}, "notes": ["The gradients are for atoms at rest. Vzz is the tensor's principal value of largest size. A coupling is the size of eQVzz/h, for the isotope's tabulated quadrupole moment Q (Stone, IAEA, INDC(NDS)-0833, 2021). A site's number counts its element's sites in the structure's order.", "The gradients are those of the magnetic state, whose order, uneven filling of the orbitals or slight distortion can give a site a gradient or an asymmetry that the structure's symmetry forbids. Where it makes a site's atoms differ, the largest is given. An NQR line leaves out the hyperfine field of that order, which would split it."], "caution": "Some of these results are doubtful; see the notes after them.", "values": {"sites": {"Sc1": {"Vzz_1e21_V_per_m2": -2.33, "asymmetry": 0.74, "Vzz_axis": "at 83° to its shortest bond (to Se)", "isotope": "45Sc", "quadrupole_coupling_size_MHz": 12.4, "highest_NQR_line_MHz": 2.5}, "Sc2": {"Vzz_1e21_V_per_m2": -6.24, "asymmetry": 0.32, "Vzz_axis": "towards a neighbouring C", "isotope": "45Sc", "quadrupole_coupling_size_MHz": 33.2, "highest_NQR_line_MHz": 7.04}, "Sc3": {"Vzz_1e21_V_per_m2": 4.8, "asymmetry": 0.17, "Vzz_axis": "at 89° to its shortest bond (to C)", "isotope": "45Sc", "quadrupole_coupling_size_MHz": 25.5, "highest_NQR_line_MHz": 5.46}, "C": {"Vzz_1e21_V_per_m2": 0.4, "asymmetry": 0.14}, "Se": {"Vzz_1e21_V_per_m2": -7.43, "asymmetry": 0.71}}}, "structure": {"cell": {"a": 8.314, "b": 10.267, "c": 3.483}, "sites": [["Sc", "2a", 0, 0, 0], ["Sc", "4g", 0.0952, 0.2932, 0], ["Sc", "4h", 0.1695, 0.5505, 0.5], ["C", "2c", 0, 0.5, 0], ["Se", "4h", 0.1428, 0.8192, 0.5]], "relaxed_in": "r²SCAN", "starting_structure": "a calculated one from the Alexandria database"}, "ground_state": {"method": "r²SCAN", "program": "dft", "energy_above_hull_meV_per_atom": 65, "magnetic_order": "antiferromagnetic"}, "notes_on_the_results": {"notes": ["At C and Se, a coarser mesh of k-points may change the gradient by up to a quarter, or by 0.04 × 10²¹ V/m² where it is small.", "The remaining notes are on the crystal's structure and ground state.", "Only some starts reach its moments, and DFT often gives such a metal moments that the real one lacks, so this one's may not be real."]}, "run_times": {"this_property": ["r²SCAN single point with electric field gradients, 2 runs (32 atoms, spin-polarised): 68 s (180 k-points) and 78 s (96 k-points) on 16 vCPUs (AMD EPYC)."]}}